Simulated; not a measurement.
{"formula": "MgZnSeS", "space_group": "P3m1", "property": "electric field gradients and quadrupole couplings", "method": {"name": "r²SCAN", "program": "dft", "known_error": "In our tests on 74 crystals, 83 quadrupole couplings of various elements lay typically 10% from the measured ones, and within 25% four times in five, though small ones can be far off."}, "notes": ["The gradients are for atoms at rest. Vzz is the tensor's principal value of largest size. A coupling is the size of eQVzz/h, for the isotope's tabulated quadrupole moment Q (Stone, IAEA, INDC(NDS)-0833, 2021).", "The remaining notes are on the crystal's structure and ground state.", "The gap in r²SCAN is typically 20 to 30% too narrow, by our tests."], "values": {"sites": {"Mg": {"Vzz_1e21_V_per_m2": 0.53, "asymmetry": 0.0, "isotope": "25Mg", "quadrupole_coupling_size_MHz": 2.56, "highest_NQR_line_MHz": 0.769}, "Zn": {"Vzz_1e21_V_per_m2": -0.91, "asymmetry": 0.0, "Vzz_axis": "along c (towards a neighbouring S)", "isotope": "67Zn", "quadrupole_coupling_size_MHz": 2.67, "highest_NQR_line_MHz": 0.802}, "Se": {"Vzz_1e21_V_per_m2": -6.69, "asymmetry": 0.0}, "S": {"Vzz_1e21_V_per_m2": 3.25, "asymmetry": 0.0, "isotope": "33S", "quadrupole_coupling_size_MHz": 5.46, "highest_NQR_line_MHz": 2.73}}}, "structure": {"cell": {"a": 4.017, "c": 6.525}, "sites": [["Mg", "1a", 0, 0, 0], ["Zn", "1b", "1/3", "2/3", 0.4746], ["Se", "1a", 0, 0, 0.6025], ["S", "1b", "1/3", "2/3", 0.116]], "relaxed_in": "r²SCAN", "starting_structure": "a calculated one, made by putting other elements into a structure from the Materials Project or the Crystallography Open Database and relaxing it with the learned potential PET-OMat"}, "ground_state": {"method": "r²SCAN", "program": "dft", "energy_above_hull_meV_per_atom": 24, "magnetic_order": "none"}, "run_times": {"this_property": ["r²SCAN single point with electric field gradients (4 atoms, 450 k-points): 8 s on 4 vCPUs (AMD EPYC)."]}}